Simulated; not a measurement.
{"formula": "MoFe2ZnN", "space_group": "P4/mmm", "property": "magnetic ground state among collinear orders", "method": {"name": "r²SCAN", "program": "dft", "known_error": "On metals of V to Ni other than oxides and halides in our tests, it told rightly whether a magnet has a net moment or is an antiferromagnet in 82 of 96, made strong magnets' net moments 14% too large on average, and gave moments to 13 of 22 that have no magnetic order. Its competing phases and elements may have used any of our builds. Put on one zero, their energies agreed within 0.13 meV per atom in nine of ten, but about one magnetic run in fifty ended in another state."}, "notes": ["The moments are spins alone, and a site's is that within a sphere whose radius is about 0.4 of its atom's shortest bond.", "Plain r²SCAN's moments in the antiferromagnetic metals that we tested were about right where the measured ones are large, but 1 to 2 μB too high where those are about 2 μB or less. Plain r²SCAN also gives moments, small or large, to many metals that have no magnetic order.", "r²SCAN puts the magnetic metals Cr, Fe and Co too low in energy beside many of their compounds, so this crystal's energy above the hull may be too high."], "caution": "Some of these results are doubtful; see the notes after them.", "structure": {"cell": {"a": 3.827, "c": 4.068}, "sites": [["Mo", "1a", 0, 0, 0], ["Fe", "2e", 0, 0.5, 0.5], ["Zn", "1c", 0.5, 0.5, 0], ["N", "1b", 0, 0, 0.5]], "relaxed_in": "r²SCAN", "starting_structure": "a calculated one from the Alexandria database"}, "values": {"magnetic_order": "antiferromagnetic", "kind_of_order_is_decided_in_this_method": true, "net_moment_μB_per_formula_unit": 0.0, "site_moments_μB": {"Fe": [2.34, -2.34]}, "list_of_orders": [{"order": "the ground state's order (spins opposed in half of the Fe–Fe pairs at 2.70 Å, none of the bridged Fe–Fe pairs at 3.81 Å and all of the Fe–Fe pairs at 4.09 Å)", "energy_meV_per_magnetic_atom": -4.1}, {"order": "parallel spins", "energy_meV_per_magnetic_atom": 0}, {"order": "spins opposed in half of the Fe–Fe pairs at 2.70 Å, all of the bridged Fe–Fe pairs at 3.81 Å and all of the Fe–Fe pairs at 4.09 Å", "energy_meV_per_magnetic_atom": 24}]}, "ground_state": {"method": "r²SCAN", "program": "dft", "energy_above_hull_meV_per_atom": 137}, "notes_on_the_results": {"notes": ["By their coarse meshes of k-points, the list's energies can be several meV off.", "Spins are opposed in half of the Fe–Fe pairs at 2.71 Å and in half at 3.83 Å. The pairs that N bridges at over 140° are Fe–N–Fe at 3.83 Å (180°), all parallel.", "This is the lowest state found from 15 collinear starts. The list's distances and energies, per Fe, are from rougher runs with fewer k-points, on the structure relaxed from parallel spins. With the two compared states relaxed and with the full k-points, this state lies 9.3 meV per Fe below parallel spins. The list leaves out further states, from +27 up.", "In its magnetic order, a distortion shifts atoms by up to 0.02 Å, which is averaged out in the structure that is given. Before that averaging, Fe has 2 N at 1.89 and 1.93 Å."]}}